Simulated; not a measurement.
{"formula": "HgPbP14", "space_group": "Pnma", "property": "point defect", "of": {"defect": "interstitial H"}, "method": {"name": "r²SCAN supercell at one k-point, searched from several starting structures in PBEsol, corrected for its size, and set against HSE06's band edges", "program": "VASP 6.6.1, with our DFT code for the band edges and the permittivity, and pydefect 0.10.1 for the correction"}, "notes": ["Charges from +1 to −1 were calculated, in a supercell of 64 atoms whose images lie 9.9 Å apart. There, at one mean-value k-point, away from Γ, VASP relaxed eleven defect structures with PBEsol, and then, with r²SCAN, the best at each charge that the defect held. A relaxation stops, often at its first step in the second functional, once it is predicted to gain under 4 meV more in the first or 8 meV in the second, and that gain is counted. One that runs out of steps may have up to 50 meV left. The size correction (after Kumagai and Oba) uses a static permittivity of 11.0 to 18.9 by axis.", "H₂ is taken as no richer than at 1000 K and 1 bar, and all else is at 0 K.", "Only its likeliest places were calculated, so a lower one may have been missed. Only the nearest neighbours are listed, so longer bonds may be left out."], "caution": "The crystal's structure or ground state is in some doubt; see the notes after the results.", "structure": {"cell": {"a": 13.229, "b": 9.874, "c": 11.041}, "sites": [["Hg", "4c", 0.1851, 0.25, -0.0004], ["Pb", "4c", 0.3256, 0.25, 0.5917], ["P", "4c", 0.0279, 0.25, 0.8395], ["P", "4c", 0.0887, 0.25, 0.3936], ["P", "4c", 0.3276, 0.25, 0.8464], ["P", "4c", 0.4502, 0.25, 0.2233], ["P", "8d", 0.0249, 0.5766, 0.8472], ["P", "8d", 0.0799, 0.5784, 0.4107], ["P", "8d", 0.0598, 0.0831, 0.7128], ["P", "8d", 0.1387, 0.0484, 0.1357], ["P", "8d", 0.1788, 0.0771, 0.326]], "relaxed_in": "r²SCAN", "starting_structure": "a measured one from the Crystallography Open Database"}, "values": {"host_band_gap_eV": 2.04, "stable_charges": [1, -1], "transition_levels": [{"charges": "+1/-1", "above_valence_band_eV": 1.43, "below_conduction_band_eV": 0.61}], "formation_energy_with_fermi_level_at_valence_band_top_eV": {"+1": 0.27, "0": 1.93, "-1": 3.12}, "formation_energy_with_fermi_level_in_mid_gap_eV": 1.29, "growth_for_these_energies": {"favours_the_defect": "most", "chemical_potentials_from_elements_at_0_K_eV": {"H": -0.71}, "in_equilibrium_with": ["H₂ gas at 1000 K and 1 bar"]}, "capture_of_a_carrier": {"charge_before": -1, "captures": "hole", "zero_phonon_line_eV": 1.19, "relaxation_energy_eV": 0.47, "mean_phonon_energy_meV": 56, "huang_rhys_factor": null, "classical_barrier_to_nonradiative_capture_eV": 0.27, "emission_peak_if_radiative_eV": 0.72, "emission_width_at_300_K_eV": 0.43}}, "ground_state": {"method": "r²SCAN", "program": "our DFT code", "energy_above_hull_meV_per_atom": 0, "magnetic_order": "none"}, "notes_on_the_results": {"notes": ["Aligned by the mean electrostatic potential, HSE06's valence-band top lies 0.27 eV below r²SCAN's, and its conduction-band bottom 0.19 eV above r²SCAN's, whose gap is 1.59 eV with the supercell's settings. These values leave out spin–orbit coupling, which narrows the ground state's gap by 0.03 eV. Unless it is said below, a deep level stays put while those edges move, so its depth changes by that edge's shift.", "The level (+1/−1) takes more than one electron at once (negative U), and there the charge 0 lies 0.24 eV higher.", "At a charge of +1, it has 1 P at 1.42 Å. At a charge of −1, it has 1 P at 1.47 Å.", "At a charge of −1 the defect can capture a hole from the valence-band top, which frees 1.19 eV. The atoms then move, by 4.1 amu^½ Å in mass-weighted distance, and give 0.47 eV to phonons, so the emission peaks at 0.72 eV. Of that relaxation, 0.05 eV is the correction for the cell's size, mostly for the ions' polarisation beyond it. The motion and its forces are only those within the cell. By the forces that set off that motion, the phonons' mean energy is 56 meV, and so the Huang–Rhys factor is 8.4. That makes the band 0.39 eV wide at half its height in the cold, and 0.43 eV at 300 K. The two states' parabolas cross 0.27 eV up, which is the classical barrier to capture without light. Any error in HSE06's gap passes into these energies. This capture is at the level (0/−1), 1.19 eV above the valence-band top and 0.85 eV below the conduction-band bottom. That isn't among the levels above, since the state at a charge of 0 misses being stable by 0.24 eV where it comes nearest. In that state, with one unpaired electron and 60% of the atoms' spin on two P, it has 1 P at 1.47 Å. Stiff modes rule the phonons' mean energy, and far softer ones the atoms' motion, so that Huang–Rhys factor can't be trusted. In our tests in GaN, this method's emission peaks were 0.15 to 0.9 eV too low.", "H is bonded at −1 as it is at +1, so it isn't a hydride there, and the two electrons are on the host.", "The remaining notes are on the crystal's structure and ground state.", "The crystal's relaxation moved far from the starting structure.", "Its volume ends 6% larger than in the measured structure from which it began, which is beyond the usual error.", "Spin–orbit coupling narrows the gap in r²SCAN little, if at all. In our tests on such compounds of Pb, Bi or Po, that gap was typically 20 to 30% narrower than HSE06's, which may itself be too wide."], "on_the_method": {"known_error": "This sort of defect wasn't checked systematically, but donors' levels deeper than 0.1 eV were 0.4 eV from measured ones on average, and anion vacancies' 0.6 eV; formation energies were 0.5 eV off for Schottky and Frenkel pairs, nearly all in halides, and a like calculation of neutral oxygen vacancies was 0.8 eV off."}}, "run_times": {"this_property": ["Our DFT code, r²SCAN single point (64 atoms, 8 k-points): 16 s on 16 vCPUs (AMD EPYC).", "Our DFT code, HSE06 single point with band energies (64 atoms, 4 k-points, bands at 2 k-points): 8.0 min on 32 vCPUs (AMD EPYC).", "Our DFT code, r²SCAN single point with band energies (64 atoms, 3×3×3 k-mesh, bands at 4 k-points): 22 s on 16 vCPUs (AMD EPYC).", "Our DFT code, r²SCAN DFPT Γ-point phonons, permittivity and Born charges with their ground state (64 atoms, 18 k-points, further k-points of its own for the field's response): 14 min on 16 vCPUs (AMD EPYC).", "pydefect, finite-size charge corrections, 12 runs: 2 to 3 s each on 4 vCPUs (AMD EPYC), summing to 25 s.", "Its runs, timed or not, include those on the perfect crystal, and any on an element, but not those behind its hull of competing phases."]}}